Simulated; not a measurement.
{"formula": "Ti6IrN", "space_group": "P-1", "property": "plasma frequency and Fermi velocity", "method": {"name": "r²SCAN", "program": "The DFT code and BoltzTraP2 26.3.1", "known_error": "In our tests on 28 metals, its plasma frequencies missed the measured ones by 13% in the median and were mostly too high, most of all in the magnets Fe and FeSn, at 1.7 and 2.6 times the measured."}, "notes": ["BoltzTraP2 interpolated the bands from 2450 irreducible k-points. The sums over the Fermi surface are at 300 K, without spin–orbit coupling. The plasma frequency is Drude's, unscreened. All electrons are taken to have one mean free path λ, which isn't calculated. Correlations that make electrons heavier are left out."], "values": {"plasma_frequency_eV": 2.11, "rms_fermi_velocity_1e5_m_per_s": 2.05, "resistivity_times_mean_free_path_1e-16_ohm_m2": 24.3, "lowest_plasma_frequency_eV": 1.61, "highest_plasma_frequency_eV": 2.46, "resistivity_times_mean_free_path_along_best_axis_1e-16_ohm_m2": 19.0, "resistivity_times_mean_free_path_along_worst_axis_1e-16_ohm_m2": 38.0}, "structure": {"cell": {"a": 4.643, "b": 5.254, "c": 5.344, "alpha": 97.25, "beta": 113.01, "gamma": 90.94}, "sites": [["Ti", "2i", 0.0957, 0.6171, 0.2456], ["Ti", "2i", 0.2715, 0.1727, 0.5311], ["Ti", "2i", 0.4363, 0.7081, 0.8413], ["Ir", "1a", 0, 0, 0], ["N", "1h", 0.5, 0.5, 0.5]], "relaxed_in": "r²SCAN", "starting_structure": "a calculated one from the Alexandria database"}, "ground_state": {"method": "r²SCAN", "program": "dft", "energy_above_hull_meV_per_atom": 52, "magnetic_order": "none"}, "notes_on_the_results": {"notes": ["The plasma frequency is 2.46 eV at 19° from [111], 2.17 at 10° from a and 1.61 at 6° from [01−1], with a root mean square of 2.11. On their own k-mesh, these sums have 0.60 states per eV and atom at the Fermi level.", "The resistivity times λ is 19.0 × 10⁻¹⁶ Ω m² at 14° from [111], 22.4 at 12° from a and 38.0 at 6° from [01−1], with a harmonic mean of 24.3."]}, "run_times": {"this_property": ["r²SCAN single point with band energies, 6 runs (8 atoms, 392 k-points): from 14 s (bands at 361 k-points) to 22 s (bands at 926 k-points) on 16 vCPUs (AMD EPYC), summing to 1.9 min.", "BoltzTraP2, band interpolation and Boltzmann transport, 3 runs (8 atoms, 6 bands): from 5 s (361 irreducible k-points) to 31 s (2,450 irreducible k-points) on 4 vCPUs (AMD EPYC), summing to 43 s.", "Together these used 33 vCPU-minutes."]}}